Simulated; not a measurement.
{"material": "amorphous In₇₀Si₃₀ oxide", "nominal_atomic_percent": {"In": 26.42, "O": 62.26, "Si": 11.32}, "how_its_cells_were_made": "The learned potential PET-MAD-S 1.6 cooled 6 melts of about 98 atoms (starting temperature 3400 to 4000 K) at 74 to 87 K/ps, with its pressure corrected to DFT's, to 45% of their starting temperature, and then to 300 K in a few ps. VASP, in r²SCAN+rVV10 without spin, then relaxed each glass's atoms and volume at 0 K. Springs kept the hot anions from pairing. So fast a quench leaves more disorder than a real glass has, and the composition may really crystallise or unmix.", "cell": "Number 4 of 6. One cell's values scatter about the glass's.", "atoms_in_the_cell": {"In": 26, "O": 61, "Si": 11}, "structure": {"method": "A learned potential's quench, last relaxed in r²SCAN+rVV10 by our DFT code.", "cubic_cell_side_angstrom": 10.859, "positions_angstrom": {"In": [[6.15, 8.1, 10.81], [8.11, 5.89, 9.37], [9.51, 0.24, 5.96], [2.54, 7.87, 6.45], [4.55, 3.36, 4.26], [7.3, 10.62, 8.37], [9.45, 3.13, 8.87], [10.52, 2.53, 1.06], [5.92, 3.18, 9.09], [2.83, 0.59, 2.28], [0.47, 5.93, 10.7], [2.65, 3.16, 10.58], [9.87, 7.64, 4.77], [7.84, 5.09, 6.03], [10.65, 8.48, 7.86], [0.17, 4.97, 6.49], [9.06, 3.39, 3.71], [0.79, 5.49, 3.32], [1.2, 2.46, 4.4], [3.98, 6.3, 9.65], [5.17, 10.52, 5.39], [9.3, 8.69, 10.66], [8.08, 9.53, 2.99], [5.95, 4.61, 1.62], [6.85, 8.01, 6.84], [2.36, 9.28, 10.35]], "O": [[0.87, 7.86, 0.5], [8.14, 6.95, 0.55], [9.21, 4.83, 7.66], [1.18, 1.03, 8.87], [1.52, 0.31, 4.17], [4.16, 4.14, 6.09], [8.49, 7.04, 6.19], [6.36, 9.02, 1.85], [8.78, 9.41, 7.43], [2.52, 5.79, 2.32], [1.74, 9.82, 1.56], [5.76, 9.68, 7.22], [10.24, 5.91, 1.72], [9.5, 1.09, 8.05], [3.13, 9.86, 5.92], [4.29, 7.73, 2.55], [9.78, 1.38, 10.43], [3.89, 0.22, 0.29], [7.53, 9.62, 10.2], [1.83, 8.43, 8.48], [4.37, 10.35, 3.28], [10.64, 3.99, 10.41], [4.14, 8.27, 10.25], [0.5, 7.11, 6.34], [3.65, 6.51, 7.5], [1.5, 4.45, 5.02], [7.19, 0.51, 3.46], [7.88, 4.93, 2.37], [3.13, 2.67, 8.62], [4.78, 2.77, 0.07], [0.55, 10.12, 6.45], [8.54, 2.22, 2.03], [0.63, 3.3, 7.71], [7.35, 3.32, 4.93], [6.45, 0.92, 0.94], [9.95, 7.04, 9.4], [7.49, 0.78, 6.33], [6.06, 8.83, 4.43], [0.62, 7.84, 3.3], [5.83, 1.06, 9.3], [6.97, 3.13, 7.32], [9.71, 5.21, 4.72], [3.17, 6.86, 4.76], [2.09, 1.45, 6.4], [1.65, 1.87, 0.92], [5.31, 1.74, 5.5], [8.48, 7.4, 3.14], [5.54, 5.97, 0.21], [4.85, 5.25, 3.32], [10.08, 2.08, 5.09], [6.73, 7.28, 8.85], [9.92, 9.35, 1.69], [2.36, 5.18, 10.26], [0.13, 3.47, 2.81], [5.06, 4.88, 8.49], [10.67, 9.88, 9.6], [9.35, 9.62, 4.56], [3.03, 2.39, 3.35], [7.73, 3.92, 9.92], [5.98, 2.79, 2.65], [5.99, 6.06, 6.27]], "Si": [[1.82, 10.79, 5.71], [6.8, 2.2, 6.02], [7.04, 1.59, 2.28], [4.68, 5.36, 6.95], [0.58, 8.7, 1.91], [1.81, 2.18, 7.86], [5.21, 8.96, 3.02], [10.52, 0.58, 9.25], [3.66, 6.42, 3.3], [5.18, 1.12, 10.82], [8.68, 6.29, 1.98]]}}, "density": {"method": "The volume that VASP's r²SCAN+rVV10 gave after the learned potential's quench.", "known_error": "It was 4% from the measured density (root mean square) in 45 oxide glasses and dense films.", "g_per_cm3": 5.54}, "thermal_conductivity": {"method": "Calculated by the harmonic theory of Allen and Feldman, in r²SCAN+rVV10 without spin, by our plane-wave PAW DFT code. That relaxed the cell's atoms again at its volume, to 0.003 eV/Å, and found its force constants by perturbation theory, at 500 eV and Γ. They were interpolated to 4×4×4 wavevectors, with the long-ranged forces of the Born charges. A mode's diffusivity sums its couplings to the others by the heat flux, and we gave that sum's delta function a Gaussian's standard deviation of 1.2 meV, which is four spacings of the lower half of the modes. The modes have Bose–Einstein statistics, and the structure is frozen at every temperature. Anharmonicity, the long free paths of sound waves, any electrons' heat and a film's interfaces are left out.", "known_error": "It usually reads low, and it failed its check on films. For about 55 bulk oxide glasses at room temperature, it gave a median 0.8 of the measured value, and 0.65 to 1.1 for eight in ten. About a quarter of those were measured as diffusivities, which we multiplied by our own heat capacities. For 19 oxide and nitride films the median was 0.8 too, but that range was 0.5 to 1.6, and it predicted the changes between one laboratory's films no better than assuming none. In–Zn and In–Ga–Zn oxides read 0.45 to 0.75, and no oxide of Hf or Zr could be checked. Other temperatures are nearly unchecked, and the cold values can be much lower still, as Si₃N₄'s was at 100 K.", "at_300_k_w_per_m_k": 0.634, "along_x_y_and_z_at_300_k_w_per_m_k": [0.587, 0.703, 0.61], "by_temperature_w_per_m_k": {"100 K": 0.383, "150 K": 0.486, "200 K": 0.554, "250 K": 0.6, "300 K": 0.634, "400 K": 0.676, "500 K": 0.7, "600 K": 0.715}}, "dielectric_response": {"method": "Perturbation theory in r²SCAN+rVV10 by our DFT code, on a shifted 2×2×2 mesh, with the ions' part from the harmonic modes at Γ. One soft mode can dominate that part in a cell.", "known_error": "These weren't themselves checked against measurements. In 356 oxide cells both constants were a median 2% above those of a method in VASP, whose static constant erred by about 25% against measured oxides. That one was 1.6 to 1.8 times too high for five of nine films with much La or Zr, and only 0.4 to 0.6 of the four highest measured constants, those of Nb₂O₅, SrTa₂O₆, LaLuO₃ and a bismuth borate.", "electronic_dielectric_constant": 3.65, "static_dielectric_constant": 12.3, "mean_born_charges_e": {"In": 3.22, "O": -1.96, "Si": 3.26}}, "run_times": ["r²SCAN+rVV10 relaxation, perturbation theory with a field and Allen–Feldman sums in our DFT code (98 atoms): 537 s on 16 vCPUs (AMD EPYC)."]}